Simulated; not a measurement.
{"formula": "LiMnI4", "space_group": "P2/m", "property": "relaxed structure and formation energy", "method": {"name": "r²SCAN+U+rVV10 (U = 1.7 eV on Mn)", "program": "dft", "known_error": "On oxides and halides with a U in our tests, it missed measured formation enthalpies by 0.03 eV per atom and volumes by 2% on average. Its competing phases and elements may have used any of our builds. Put on one zero, their energies agreed within 0.13 meV per atom in nine of ten, but about one magnetic run in fifty ended in another state."}, "notes": ["A learned potential took the relaxation's first steps, and DFT finished it. No distortion of lower symmetry was looked for, except any that an order of spins or orbitals brings, so the crystal may be unstable against one.", "The values with spin–orbit coupling rest on a further run, with no atom moved and the spins started along c. All the others leave it out.", "The hull is built from a list of measured and predicted phases of these elements, in the same method. Most of those were relaxed by a learned potential and then loosely by DFT, which in a few left the potential's cell as it was.", "The energies of the metals with a U, and of O₂, F₂ and Cl₂, each have a shift that is fitted to measured formation enthalpies.", "The states at the Fermi level are averaged over about 0.1 eV.", "A label such as I1 counts that element's sites, in the structure's order.", "The formation energy is relative to bcc Li, Mn's fitted energy and solid I₂.", "Our list of phases has no other structure of this formula, so none was compared.", "r²SCAN+U+rVV10 can choose the wrong magnetic order, or give one to a crystal that really has none."], "caution": "Some of these results are doubtful; see the notes after them.", "structure": {"cell": {"a": 7.057, "b": 4.11, "c": 6.933, "beta": 107.59}, "sites": [["Li", "1a", 0, 0, 0], ["Mn", "1e", 0.5, 0.5, 0], ["I", "2m", 0.2593, 0, 0.7478], ["I", "2n", 0.2552, 0.5, 0.244]], "relaxed_in": "r²SCAN+U+rVV10 (U = 1.7 eV on Mn)", "before_relaxation": {"source": "a calculated one from the Alexandria database", "space_group": "P2/m", "cell": {"a": 7.08, "b": 4.132, "c": 7.507, "beta": 104.13}, "sites": [["Li", "1a", 0, 0, 0], ["Mn", "1e", 0.5, 0.5, 0], ["I", "2m", 0.28, 0, 0.775], ["I", "2n", 0.2504, 0.5, 0.2179]]}}, "values": {"formation_energy_eV_per_atom": -0.805, "energy_above_hull_meV_per_atom": 74, "band_gap_eV": 0.0, "states_at_fermi_level_per_eV_per_atom": 0.49, "unenhanced_sommerfeld_coefficient_mJ_per_K2_per_mol_of_atoms": 1.16, "density_g_per_cm3": 4.93, "volume_Å3_per_atom": 31.95, "magnetic_order": "ferromagnetic", "kind_of_order_is_decided_in_this_method": true, "net_moment_μB_per_formula_unit": 4.0, "formation_energy_with_spin_orbit_eV_per_atom": -0.806, "band_gap_with_spin_orbit_eV": 0.0, "states_at_fermi_level_with_spin_orbit_per_eV_per_atom": 0.6, "dimensions_of_bonding": 2, "is_polar": false, "nearest_neighbours_Å": {"Mn–I": 2.76, "Li–I": 2.89}, "neighbours": {"Li": "6 I (2 at 2.89 and 4 at 2.91 Å) [LiI₆ octahedron]", "Mn": "6 I (2 at 2.76 and 4 at 2.89 Å) [MnI₆ octahedron]", "I1": "1 Li at 2.89 Å and 2 Mn at 2.89 Å", "I2": "1 Mn at 2.76 Å and 2 Li at 2.91 Å"}, "lowest_mixture_of_other_formulas": [{"formula": "MnI2", "space_group": "P-3m1", "share_of_atoms": 0.5, "formation_energy_eV_per_atom": -0.848, "structure_is_from": "the Materials Project"}, {"formula": "LiI", "space_group": "Fm-3m", "share_of_atoms": 0.333, "formation_energy_eV_per_atom": -1.365, "structure_is_from": "the Materials Project"}, {"formula": "I2", "share_of_atoms": 0.167}], "energy_above_that_mixture_meV_per_atom": 74}, "notes_on_the_results": {"notes": ["Through its 6 I, Li shares edges with 2 Li and 4 Mn. Through its 6 I, Mn shares edges with 4 Li and 2 Mn.", "The strongest bonds, judged by their lengths, form layers, and the shortest contact between those is I–I at 4.05 Å.", "Occupations of the d shells' natural orbitals, out of 1 for each spin, with U = 1.7 eV on Mn: Mn, majority 1.00 × 3, 0.98, 0.91 and minority 0.17, 0.13, 0.04 × 2, 0.02.", "The electrons with a U may settle in several states, and this is the lowest that a search found in this cell.", "The crystal comes out as a metal with its U, which suits insulators: a U favours moments, and an order of charges or orbitals that would open a gap can be missed."]}, "run_times": {"relaxation_and_ground_state": ["The learned potential PET-OMat, first guess at the structure, which DFT may not use (6 atoms): 10 s on 4 vCPUs (AMD EPYC).", "r²SCAN+U+rVV10 single point, 10 runs (6 atoms, spin-polarised): from 10 s (48 k-points) to 28 s (120 k-points, light settings) on 4 vCPUs (Intel Xeon), summing to 3.3 min.", "r²SCAN+U+rVV10 single point, 11 runs (spin-polarised, light settings): from 5 s to 16 s (both of those: 12 atoms, 40 k-points) on 16 vCPUs, summing to 1.9 min.", "r²SCAN+U+rVV10 search for the lowest filling of the orbitals, 2 runs (6 atoms, spin-polarised, light settings): 27 s (12 k-points) and 27 s (18 k-points) on 4 vCPUs (Intel Xeon).", "r²SCAN+U+rVV10 relaxation, 8 runs (spin-polarised): from 44 s (12 atoms, 120 k-points, 8 steps) to 3.5 min (24 atoms, 48 k-points, 7 steps) on 16 vCPUs (Intel Xeon), summing to 11 min.", "r²SCAN+U+rVV10 single point with band energies, 2 runs (6 atoms, 504 k-points, spin-polarised): 13 s (bands at 5 k-points) and 45 s (bands at 298 k-points) on 16 vCPUs.", "r²SCAN+U+rVV10 single point with density of states (6 atoms, 96 k-points, 768-point k-mesh for the density of states, spin-polarised): 26 s on 16 vCPUs (Intel Xeon).", "r²SCAN+U+rVV10+SOC single point with density of states (6 atoms, 96 k-points, 768-point k-mesh for the density of states): 73 s on 16 vCPUs (Intel Xeon).", "Together these used 4.5 vCPU-hours."]}}